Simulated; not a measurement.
{"formula": "Hf2Ir3Sn2", "space_group": "R3m", "property": "Mössbauer parameters", "of": {"nucleus": "193Ir"}, "method": {"name": "r²SCAN", "program": "dft", "known_error": "These runs use the DFT code's usual PAW data, as the ground state did."}, "notes": ["The hyperfine field rests on the calculated magnetic order, leaves out its orbital and dipolar parts, which can be as large, and isn't given as a value. It has hardly been tested at this nucleus, and may be several times off.", "Spin–orbit coupling is left out, which can move the gradients at and beside Hf, Ir and Sn. In our tests it moved some heavy elements' by next to nothing, and Bi's in Bi₂Se₃ by over half.", "The gradients are those of the magnetic state, whose order, uneven filling of the orbitals or slight distortion can give a site a gradient or an asymmetry that the structure's symmetry forbids.", "The remaining notes are on the crystal's structure and ground state.", "The magnetic orders were compared without spin–orbit coupling, which is strong on Ir, and can change which is lowest."], "caution": "The crystal's structure or ground state is in some doubt; see the notes after the results.", "structure": {"cell": {"a": 4.527, "c": 22.179}, "sites": [["Hf", "3a", 0, 0, 0], ["Hf", "3a", 0, 0, 0.4935], ["Ir", "3a", 0, 0, 0.1225], ["Ir", "3a", 0, 0, 0.6214], ["Ir", "3a", 0, 0, 0.8727], ["Sn", "3a", 0, 0, 0.2513], ["Sn", "3a", 0, 0, 0.744]], "relaxed_in": "r²SCAN", "starting_structure": "a calculated one, made by putting other elements into a structure from the Materials Project or the Crystallography Open Database and relaxing it with the learned potential PET-OMat"}, "values": {"sites": {"Ir1": {"isomer_shift_mm_per_s": 0.56, "quadrupole_splitting_mm_per_s": 1.0, "Vzz_1e21_V_per_m2": 6.47, "asymmetry": 0, "Vzz_axis": "along c (along its bonds to Hf and Sn)", "contact_hyperfine_field_T": null}, "Ir2": {"isomer_shift_mm_per_s": 0.28, "quadrupole_splitting_mm_per_s": -0.36, "Vzz_1e21_V_per_m2": -2.31, "asymmetry": 0, "Vzz_axis": "along c (along its bonds to Hf and Sn)", "contact_hyperfine_field_T": null}, "Ir3": {"isomer_shift_mm_per_s": -0.77, "quadrupole_splitting_mm_per_s": 0.1, "Vzz_1e21_V_per_m2": 0.64, "asymmetry": 0, "Vzz_axis": "along c (along its bonds to Hf and Sn)", "contact_hyperfine_field_T": null}}, "mean_isomer_shift_mm_per_s": 0.02}, "ground_state": {"method": "r²SCAN", "program": "dft", "energy_above_hull_meV_per_atom": 77, "magnetic_order": "ferromagnetic"}, "notes_on_the_results": {"notes": ["The parameters are for atoms at rest. Velocities are for the γ ray of 73 keV. The splitting has the sign of eQVzz, for the ground level's tabulated quadrupole moment Q of +751 mb (Stone, IAEA, INDC(NDS)-0833, 2021). A site's number counts its element's sites in the structure's order.", "At Ir1 the calculation gives a contact hyperfine field of +59.5 T, counted as positive along the crystal's net spin moment.", "At Ir2 the calculation gives a contact hyperfine field of +62.2 T, counted as positive along the crystal's net spin moment.", "At Ir3 the calculation gives a contact hyperfine field of +48.0 T, counted as positive along the crystal's net spin moment.", "By Löwdin's projections in the DFT code, Ir1's d orbitals hold 8.10 electrons, and dxy + dx²−y² − (dxz + dyz)/2 − dz² is +0.06, with z along the axis of Vzz; Ir2's d orbitals hold 8.13 electrons, and dxy + dx²−y² − (dxz + dyz)/2 − dz² is −0.01, with z along the axis of Vzz; Ir3's d orbitals hold 8.14 electrons, and dxy + dx²−y² − (dxz + dyz)/2 − dz² is −0.03, with z along the axis of Vzz. These counts move charge from anions to cations, so they compare only between sites with like neighbours, and to about 0.03 electron. A positive imbalance makes Vzz more positive, but uneven p orbitals, which aren't counted, often outweigh it.", "The isomer shift is against Ir metal, from the density at the nucleus by a straight line that is fitted to the measured shifts of 7 sites. So few sites make the known error itself unsure, and five of them are complex ions, which we calculated in salts of our own choice.", "The remaining notes are on the crystal's structure and ground state.", "DFT often gives a metal weak moments that the real one lacks, so this one's may not be real."]}, "run_times": {"this_property": ["r²SCAN single point with electric field gradients (7 atoms, 2,916 k-points, spin-polarised): 2.8 min on 16 vCPUs (Intel Xeon).", "r²SCAN single point with electric field gradients on a coarser k-mesh as a check (7 atoms, 1,372 k-points, spin-polarised): 3.3 min on 4 vCPUs (Intel Xeon).", "r²SCAN single point (7 atoms, 864 k-points, spin-polarised): 51 s on 16 vCPUs (Intel Xeon).", "Together these used 72 vCPU-minutes."]}}